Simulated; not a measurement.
{"formula": "CaV4O9", "space_group": "P4/n", "property": "magnetic ordering temperature, exchange couplings and magnons", "method": {"name": "r²SCAN+U (U = 1 eV on V) fit to collinear orders' energies, with a classical Monte Carlo", "program": "The DFT code and UppASD 6.0.2", "known_error": "On oxides and fluorides with a U it was mostly too low, and came within a quarter of the measured ordering temperature for 7 of 9 in our first test but only 1 of 11 in a second, where it gave 0.1 to 2 times the measured one, and it was far too high for a ferromagnetic iodide."}, "notes": ["These values belong to the calculated collinear order, which may well not be the real one, and another order would have others.", "The couplings are from the energies of collinear orders, with the relaxed crystal held. 23 runs were made, in cells of up to 56 atoms. The k-meshes have 12 to 27 points.", "The model leaves out anisotropy, which can hold a collinear order against a small gain.", "The Curie–Weiss temperature is much rougher than an ordering temperature, and can have the wrong sign where couplings compete.", "A coupling's neighbours are the number of such pairs that an atom of its first site has, on average.", "With the same couplings, quantum spins S would have mean-field and Curie–Weiss temperatures (S + 1)/S times as large as these classical ones.", "With a U the couplings and magnons may still be too strong. Classical spins order too low, which can hide that in the temperature.", "The remaining notes are on the crystal's structure and ground state.", "r²SCAN+U can choose the wrong magnetic order, or give one to a crystal that really has none.", "A U can give moments to a compound with one d electron that really has none, as it does the metal SrVO₃, and VO₂, whose ions really pair."], "caution": "Some of these results are doubtful; see the notes after them.", "values": {"neel_temperature_K": null, "mean_field_temperature_K": null, "curie_weiss_temperature_K": -6.5, "model_keeps_the_order": false, "magnon_bandwidth_meV": null, "mean_spins_with_what_they_induce_μB": {"V": 1.0}, "chief_couplings": [{"pair": "V–V", "distance_Å": 3.02, "neighbours": 1, "spins": "parallel", "J_meV": 4.11}, {"pair": "V–V", "distance_Å": 3.02, "neighbours": 2, "spins": "opposed", "J_meV": 1.13}, {"pair": "V–V", "distance_Å": 3.53, "neighbours": 2, "spins": "opposed", "J_meV": -3.34}, {"pair": "V–V", "distance_Å": 3.85, "neighbours": 1, "spins": "parallel", "J_meV": -0.96}, {"pair": "V–V", "distance_Å": 4.59, "neighbours": 2, "spins": "parallel", "J_meV": 0.15}, {"pair": "V–V", "distance_Å": 4.59, "neighbours": 1, "spins": "opposed", "J_meV": 0.05}, {"pair": "V–V", "distance_Å": 5.0, "neighbours": 1, "spins": "parallel", "J_meV": -0.37}, {"pair": "V–V", "distance_Å": 5.41, "neighbours": 2, "spins": "opposed", "J_meV": -0.12}, {"pair": "V–V", "distance_Å": 5.85, "neighbours": 1, "spins": "parallel", "J_meV": -0.13}, {"pair": "V–V", "distance_Å": 6.01, "neighbours": 4, "spins": "half opposed", "J_meV": -0.04}, {"pair": "V–V", "distance_Å": 6.13, "neighbours": 2, "spins": "parallel", "J_meV": 0.03}, {"pair": "V–V", "distance_Å": 6.32, "neighbours": 2, "spins": "opposed", "J_meV": 0.01}, {"pair": "V–V", "distance_Å": 6.79, "neighbours": 1, "spins": "opposed", "J_meV": 0.03}]}, "structure": {"origin_choice": 2, "cell": {"a": 8.303, "c": 5.007}, "sites": [["Ca", "2c", 0.25, 0.25, 0.3361], ["V", "8g", 0.0367, 0.6589, 0.1306], ["O", "2a", 0.25, 0.75, 0], ["O", "8g", 0.0002, 0.3227, 0.5552], ["O", "8g", 0.0434, 0.1431, 0.0334]], "relaxed_in": "r²SCAN+U (U = 1 eV on V)", "starting_structure": "a measured one from the Crystallography Open Database"}, "ground_state": {"method": "r²SCAN+U", "program": "dft", "energy_above_hull_meV_per_atom": 6, "magnetic_order": "antiferromagnetic", "kind_of_order_is_decided_in_this_method": false}, "notes_on_the_results": {"notes": ["They are fitted to E = −Σ J e·e over pairs of unit vectors, so a positive J favours parallel spins. There are 16 couplings, out to 6.8 Å, which take in those of longer bonds. Of the couplings, 2 are too small to tell from none, and taken as none. The fit has no separate term for one bond within that reach. The fit misses the energies by 0.01 meV per spin, where those energies span 11 meV per spin.", "All of one atom's couplings add up to: V +7.57 meV. In such a sum each counts as positive where it favours this order. In the model, parallel spins lie 4.6 meV per spin above this order, with the structure held.", "Cooled in UppASD, the model ends in a spiral or canted state, 0.37 meV per spin below this order. That gain is 8.9% of the cooled state's energy. In that state the V–V pairs at 3.02 Å that are opposed in this order have a mean cosine of −0.09, and the V–V pairs at 3.85 Å that are parallel in this order have a mean cosine of −0.80.", "In a classical Monte Carlo (UppASD) the cooled state orders at 4.7 K, against 32 K in mean field. Since that state isn't the collinear order that was calculated, neither of its temperatures is given as a value. Its layers or chains are hardly coupled, or their couplings cancel, and a lone layer or chain of such spins never quite orders. So the Monte Carlo's figure is only an estimate: the temperature at which the order spreads across the finite sample that was simulated, or across one of its layers. Whether and where the real crystal orders would depend on its anisotropy and on quantum fluctuations, which are left out.", "The remaining notes are on the crystal's structure and ground state.", "Learned potentials relaxed some other structures of this formula and put them higher, and DFT didn't calculate them, so one may still be lower.", "The magnetic order is undecided, since the lowest states are too close to rank with confidence."]}, "run_times": {"this_property": ["r²SCAN+U single point, 18 runs (spin-polarised): from 42 s to 2.0 min (both of those: 56 atoms, 3×3×3 k-mesh) on 16 vCPUs, summing to 17 min.", "r²SCAN+U single point, 5 runs (28 atoms, 24 k-points, spin-polarised): 19 s to 1.8 min each on 4 vCPUs, summing to 4.9 min.", "UppASD, classical Heisenberg Monte Carlo temperature scan with the model's ground state (16 spins and 176 couplings per cell, supercells of some thousands of spins): 72 s on 16 vCPUs (AMD EPYC).", "Together these used 5.2 vCPU-hours."]}}